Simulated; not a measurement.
{"formula": "Mg(OH)F", "space_group": "Pnma", "property": "band gap", "method": {"name": "HSE06, without phonons or spin–orbit coupling, but for the values that name the coupling", "program": "dft"}, "structure": {"cell": {"a": 10.104, "b": 3.083, "c": 4.614}, "sites": [["Mg", "4c", 0.1321, 0.25, 0.0072], ["O", "4c", 0.4528, 0.25, 0.2823], ["H", "4c", 0.4349, 0.25, 0.0777], ["F", "4c", 0.2923, 0.25, 0.7474]], "relaxed_in": "r²SCAN", "starting_structure": "a measured one from the Crystallography Open Database"}, "values": {"band_gap_eV": 6.89, "gap_type": "direct", "valence_top_at": "Γ", "conduction_bottom_at": "Γ", "least_direct_gap_eV": 6.89, "band_gap_with_spin_orbit_eV": 6.89}, "ground_state": {"method": "r²SCAN", "program": "dft", "energy_above_hull_meV_per_atom": 0, "band_gap_eV": 5.73, "magnetic_order": "none"}, "notes_on_the_results": {"notes": ["Spin–orbit coupling doesn't change the gap in r²SCAN on this structure, and so is taken not to change HSE06's."], "on_the_method": {"known_error": "In our tests on 19 crystals other than halides to which it gave over 6 eV, HSE06 missed the measured gap, mostly an edge of absorption, by 0.65 eV on average, and was usually too narrow."}}, "run_times": {"this_property": ["HSE06 single point with band energies (16 atoms, 32 k-points, bands at 2 k-points): 9 s on 16 vCPUs (Intel Xeon).", "r²SCAN+SOC single point with band energies (16 atoms, 64 k-points, with a search for the band edges over many further k-points): 8 s on 16 vCPUs (AMD EPYC).", "Together these used 4.5 vCPU-minutes.", "Of these, the runs added for a study of the band edges with spin–orbit coupling (methods run: r²SCAN+SOC) used 2.1 vCPU-minutes.", "A calculation may also rest on runs that weren't added for it."]}}